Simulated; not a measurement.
{"formula": "CaLaSi3", "space_group": "Cmcm", "property": "optical response and colour of a metal", "method": {"name": "r²SCAN", "program": "dft", "known_error": "In our tests on 21 metals, its reflectance near 633 nm missed the measured one by 4 percentage points in the median, but by 19 to 28 in copper, TiN and AuAl₂, and in an earlier test by 38 in VN."}, "notes": ["The spectrum is that of independent particles, without local fields or spin–orbit coupling. The free electrons' damping isn't calculated, but taken as 0.1 eV. The transitions between bands are smeared by 0.1 eV, and their lifetimes, which would smooth peaks and dips, are left out.", "A reflectance is a flat surface's at normal incidence, and the colour is that of its mirror reflection in daylight. They and ε are means over polarisations. The film is free-standing and has that mean ε, and the sunlight is AM1.5G. The sphere is far smaller than the wavelength, and a value for a range is a mean over photon energy. The dip is the lowest clear local minimum from 390 to 750 nm, and its place is only rough.", "r²SCAN misplaces the f levels of La, so the transitions from or to them are unreliable.", "The lowest plasmon is taken as the first energy at which ε₁ rises through zero with an ε₂ under 2, or under 5 if that zero is sharp. The strongest peak of energy loss can lie far higher. Over 8 eV ε₁ often grazes zero, so the plasmon can be many eV wide, and another zero could have counted. Its energy hasn't been tested against measurement."], "values": {"unscreened_plasma_energy_of_free_electrons_eV": 3.21, "least_unscreened_plasma_energy_over_polarisations_eV": 2.36, "polarisation_of_plasmon_and_onset": "along c", "lowest_plasmon_eV": 13.92, "interband_onset_eV": null, "reflectance_percent": {"450 nm": 39, "550 nm": 38, "633 nm": 46, "650 nm": 47}, "permittivity_at_633_nm": {"ε1": -0.38, "ε2": 11}, "dip_in_reflectance": {"wavelength_nm": 480, "reflectance_percent": 37}, "interband_ε2": {"0.5 eV": 56, "0.75 eV": 40, "1 eV": 32, "1.25 eV": 26, "1.5 eV": 18, "2 eV": 11, "3 eV": 15, "5 eV": 7.4}, "plasmonic_quality_−ε1/ε2_at_633_nm": 0.03, "colour_CIELAB": {"L*": 70, "a*": 5, "b*": 1, "C*": 5}, "sunlight_absorbed_by_an_opaque_piece_percent": 47, "daylight_through_a_10_nm_film_percent": 39, "width_of_hyperbolic_range_eV": 0.0, "absorption_of_a_small_sphere_in_water_um2_per_um3": {"400 to 700 nm": 16, "700 to 1350 nm": 7.0}, "mean_interband_ε2_from_800_to_2500_nm": 33}, "structure": {"cell": {"a": 4.526, "b": 24.969, "c": 3.964}, "sites": [["Ca", "4c", 0, 0.2025, 0.25], ["La", "4c", 0, 0.9292, 0.25], ["Si", "4c", 0, 0.3259, 0.25], ["Si", "4c", 0, 0.5241, 0.25], ["Si", "4c", 0, 0.6195, 0.25]], "relaxed_in": "r²SCAN", "starting_structure": "a calculated one from the Alexandria database"}, "ground_state": {"method": "r²SCAN", "program": "dft", "energy_above_hull_meV_per_atom": 13, "magnetic_order": "none"}, "notes_on_the_results": {"notes": ["The free electrons' plasma energy is 3.21 eV (2.7 along a, 2.4 along b and 4.2 along c). The plasmon is given for light polarised along c, where the crystal conducts best. That polarisation's ε₁ first rises through zero at 2.17 eV, but with an ε₂ of 8.2 that is too damped to count as a plasmon. The lowest zero that is sharp, or has little loss, is the plasmon at 13.92 eV.", "Up to 8 eV, the mean ε₂ of the transitions between bands has a local peak of 16 at 3.1 eV. For light polarised along c, the ε₂ of the transitions between bands is already over 1 at 0.3 eV, the lowest energy that is looked at, so no onset is given. A clear window, in which it stays under 1 just above the plasmon, is looked for only where the plasmon lies under 5 eV.", "At 633 nm, by axis, ε is 4.1 + 8.1i along a, −0.39 + 16i along b and −4.9 + 9.6i along c. Depending on the polarisation, it reflects 33% along a, 50% along b and 55% along c, a contrast of 22 points.", "Between 0.5 and 5 eV, a small sphere of it in water absorbs with its most prominent peak at 2.11 eV, where its cross-section for each volume is 18 μm² per μm³ and ε is −1.3 + 8.3i for the polarisation that absorbs most. By 5 eV that cross-section has risen further, to 73. The sphere's plasmon needs ε₁ near −3.5 and a small ε₂.", "From 3.09 eV to 4.67 eV, ε₁ is negative for one polarisation and positive for another, and that is the widest of several such stretches. But to count as hyperbolic it has to be larger in size than ε₂ in both, and no such range is 0.05 eV wide. Within that stretch it comes nearest at 3.80 eV, where ε is 3.7 + 12i along a, −4.4 + 15i along b and −1.5 + 13i along c."]}, "run_times": {"this_property": ["r²SCAN single point with independent-particle optics (10 atoms, 288 k-points, 98 empty bands, k·p interpolation between the k-points): 27 min on 4 vCPUs (AMD EPYC)."]}}